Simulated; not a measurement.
{"series": "Core levels after adsorption of W(NtBu)2(NMe2)2 on α-Al₂O₃(0001)", "what_changes": "how the surface is ended", "about": "These values are gathered from the members' own records, and the series may have further members that aren't given here. A pair of members is compared in the methods that have both. The methods disagree on it if two put it in opposite orders, each by more than any stated margin, and it's otherwise too close to tell if one is within that margin. Signs are counted likewise. A percentage is null where the mean size is within the margin. Agreement between methods doesn't show that they're right.", "quantities": [{"quantity": "W 4f7/2 binding energy from the clean face's vacuum level, in eV", "methods_and_checks": ["Plane-wave PAW DFT in VASP 6.6.1, as the difference of total energies with and without a core hole, corrected on a surface for the hole's periodic images. Each functional takes the same structure, which r²SCAN+rVV10 in our DFT code relaxed, mostly from a learned potential's proposal. Each element's binding energies are tied to one measured line, so the functionals' agreement on their size shows little, and it's their changes between members that test them. The runs have a frozen core, and on our test molecules r²SCAN's 2p shifts of Al, Si, P and S were on average 6 to 7% larger than all-electron PySCF's, by up to 0.6 eV, and some metals' were off by as large a share or more. A small shift whose initial- and final-state parts nearly cancel can be off by a larger one. A member with unlike atoms of an element gives the sort that its note names. Unless the quantity names an element, that atom can be of another element from one member to the next, as the one that binds comes first. Outside metals each face has its own zero, its vacuum level, so a change of binding energy between faces includes that of their potentials, and spectra wouldn't show it as it stands. Members can differ in their site and coverage, and their own records have the known errors."], "members": [{"member": "bare α-Al₂O₃(0001)", "note": "4f7/2 of W in W(NtBu)2(NMe2)2, bonded to 4 N, and to 2 O of the surface; its own record has a doubt; its sort is unchecked against measurements. Its energy was slow to settle, probably as electrons drifted into a level that the hole pulls down, so every functional's value may include some or all of that transfer.", "r²SCAN": 39.79, "HSE06": 40.07, "PBEsol": 39.45}, {"member": "hydroxylated α-Al₂O₃(0001), with 15.3 bridging OH per nm²", "note": "4f7/2 of W in W(NtBu)2(NMe2)2 (which has no bond to the surface), bonded to 4 N; its sort is unchecked against measurements", "r²SCAN": 37.55, "HSE06": 37.72, "PBEsol": 37.23}], "agreement": {"margin": 0.1, "all methods": {"on_each_member's_sign": {"agree": 2, "disagree": 0}, "on_each_pair's_order": {"agree": 1, "disagree": 0}}, "HSE06 against r²SCAN": {"on_each_member's_sign": {"agree": 2, "disagree": 0}, "on_each_pair's_order": {"agree": 1, "disagree": 0}, "mean_difference": 0.225, "mean_absolute_difference_as_percent_of_the_mean_size": 0.6, "mean_absolute_difference_in_changes_between_members_as_percent_of_their_mean_size": 4.9}, "PBEsol against r²SCAN": {"on_each_member's_sign": {"agree": 2, "disagree": 0}, "on_each_pair's_order": {"agree": 1, "disagree": 0}, "mean_difference": -0.33, "mean_absolute_difference_as_percent_of_the_mean_size": 0.9, "mean_absolute_difference_in_changes_between_members_as_percent_of_their_mean_size": 0.9}}}, {"quantity": "shift from free W(NtBu)2(NMe2)2's W bonded to 4 N, in eV", "methods_and_checks": ["Plane-wave PAW DFT in VASP 6.6.1, as the difference of total energies with and without a core hole, corrected on a surface for the hole's periodic images. Each functional takes the same structure, which r²SCAN+rVV10 in our DFT code relaxed, mostly from a learned potential's proposal. Each element's binding energies are tied to one measured line, so the functionals' agreement on their size shows little, and it's their changes between members that test them. The runs have a frozen core, and on our test molecules r²SCAN's 2p shifts of Al, Si, P and S were on average 6 to 7% larger than all-electron PySCF's, by up to 0.6 eV, and some metals' were off by as large a share or more. A small shift whose initial- and final-state parts nearly cancel can be off by a larger one. A member with unlike atoms of an element gives the sort that its note names. Unless the quantity names an element, that atom can be of another element from one member to the next, as the one that binds comes first. Outside metals each face has its own zero, its vacuum level, so a change of binding energy between faces includes that of their potentials, and spectra wouldn't show it as it stands. Members can differ in their site and coverage, and their own records have the known errors."], "members": [{"member": "bare α-Al₂O₃(0001)", "note": "4f7/2 of W in W(NtBu)2(NMe2)2, bonded to 4 N, and to 2 O of the surface; counted from free W(NtBu)2(NMe2)2's W bonded to 4 N; its own record has a doubt; its sort is unchecked against measurements. Its energy was slow to settle, probably as electrons drifted into a level that the hole pulls down, so every functional's value may include some or all of that transfer.", "r²SCAN": 1.65, "HSE06": 1.76, "PBEsol": 1.58}, {"member": "hydroxylated α-Al₂O₃(0001), with 15.3 bridging OH per nm²", "note": "4f7/2 of W in W(NtBu)2(NMe2)2 (which has no bond to the surface), bonded to 4 N; counted from free W(NtBu)2(NMe2)2's W bonded to 4 N; its sort is unchecked against measurements", "r²SCAN": -0.59, "HSE06": -0.6, "PBEsol": -0.63}], "agreement": {"margin": 0.1, "all methods": {"on_each_member's_sign": {"agree": 2, "disagree": 0}, "on_each_pair's_order": {"agree": 1, "disagree": 0}}, "HSE06 against r²SCAN": {"on_each_member's_sign": {"agree": 2, "disagree": 0}, "on_each_pair's_order": {"agree": 1, "disagree": 0}, "mean_difference": 0.05, "mean_absolute_difference_as_percent_of_the_mean_size": 5.4, "mean_absolute_difference_in_changes_between_members_as_percent_of_their_mean_size": 5.4}, "PBEsol against r²SCAN": {"on_each_member's_sign": {"agree": 2, "disagree": 0}, "on_each_pair's_order": {"agree": 1, "disagree": 0}, "mean_difference": -0.055, "mean_absolute_difference_as_percent_of_the_mean_size": 4.9, "mean_absolute_difference_in_changes_between_members_as_percent_of_their_mean_size": 1.3}}}, {"quantity": "N 1s binding energy from the clean face's vacuum level, in eV", "methods_and_checks": ["Plane-wave PAW DFT in VASP 6.6.1, as the difference of total energies with and without a core hole, corrected on a surface for the hole's periodic images. Each functional takes the same structure, which r²SCAN+rVV10 in our DFT code relaxed, mostly from a learned potential's proposal. Each element's binding energies are tied to one measured line, so the functionals' agreement on their size shows little, and it's their changes between members that test them. The runs have a frozen core, and on our test molecules r²SCAN's 2p shifts of Al, Si, P and S were on average 6 to 7% larger than all-electron PySCF's, by up to 0.6 eV, and some metals' were off by as large a share or more. A small shift whose initial- and final-state parts nearly cancel can be off by a larger one. A member with unlike atoms of an element gives the sort that its note names. Unless the quantity names an element, that atom can be of another element from one member to the next, as the one that binds comes first. Outside metals each face has its own zero, its vacuum level, so a change of binding energy between faces includes that of their potentials, and spectra wouldn't show it as it stands. Members can differ in their site and coverage, and their own records have the known errors."], "members": [{"member": "bare α-Al₂O₃(0001)", "note": "1s of N in W(NtBu)2(NMe2)2, bonded to 2 C and W, and to Al of the surface; its sort is unchecked against measurements", "r²SCAN": 404.05, "HSE06": 404.15, "PBEsol": 404.22}, {"member": "hydroxylated α-Al₂O₃(0001), with 15.3 bridging OH per nm²", "note": "1s of N in W(NtBu)2(NMe2)2 (which has no bond to the surface), bonded to 2 C and W; its sort is unchecked against measurements", "r²SCAN": 402.63, "HSE06": 402.68, "PBEsol": 402.76}], "agreement": {"margin": 0.1, "all methods": {"on_each_member's_sign": {"agree": 2, "disagree": 0}, "on_each_pair's_order": {"agree": 1, "disagree": 0}}, "HSE06 against r²SCAN": {"on_each_member's_sign": {"agree": 2, "disagree": 0}, "on_each_pair's_order": {"agree": 1, "disagree": 0}, "mean_difference": 0.075, "mean_absolute_difference_as_percent_of_the_mean_size": 0.0, "mean_absolute_difference_in_changes_between_members_as_percent_of_their_mean_size": 3.5}, "PBEsol against r²SCAN": {"on_each_member's_sign": {"agree": 2, "disagree": 0}, "on_each_pair's_order": {"agree": 1, "disagree": 0}, "mean_difference": 0.15, "mean_absolute_difference_as_percent_of_the_mean_size": 0.0, "mean_absolute_difference_in_changes_between_members_as_percent_of_their_mean_size": 2.8}}}, {"quantity": "shift from free W(NtBu)2(NMe2)2's N bonded to 2 C and W, in eV", "methods_and_checks": ["Plane-wave PAW DFT in VASP 6.6.1, as the difference of total energies with and without a core hole, corrected on a surface for the hole's periodic images. Each functional takes the same structure, which r²SCAN+rVV10 in our DFT code relaxed, mostly from a learned potential's proposal. Each element's binding energies are tied to one measured line, so the functionals' agreement on their size shows little, and it's their changes between members that test them. The runs have a frozen core, and on our test molecules r²SCAN's 2p shifts of Al, Si, P and S were on average 6 to 7% larger than all-electron PySCF's, by up to 0.6 eV, and some metals' were off by as large a share or more. A small shift whose initial- and final-state parts nearly cancel can be off by a larger one. A member with unlike atoms of an element gives the sort that its note names. Unless the quantity names an element, that atom can be of another element from one member to the next, as the one that binds comes first. Outside metals each face has its own zero, its vacuum level, so a change of binding energy between faces includes that of their potentials, and spectra wouldn't show it as it stands. Members can differ in their site and coverage, and their own records have the known errors."], "members": [{"member": "bare α-Al₂O₃(0001)", "note": "1s of N in W(NtBu)2(NMe2)2, bonded to 2 C and W, and to Al of the surface; counted from free W(NtBu)2(NMe2)2's N bonded to 2 C and W; its sort is unchecked against measurements", "r²SCAN": 0.73, "HSE06": 0.77, "PBEsol": 0.72}, {"member": "hydroxylated α-Al₂O₃(0001), with 15.3 bridging OH per nm²", "note": "1s of N in W(NtBu)2(NMe2)2 (which has no bond to the surface), bonded to 2 C and W; counted from free W(NtBu)2(NMe2)2's N bonded to 2 C and W; its sort is unchecked against measurements", "r²SCAN": -0.69, "HSE06": -0.71, "PBEsol": -0.73}], "agreement": {"margin": 0.1, "all methods": {"on_each_member's_sign": {"agree": 2, "disagree": 0}, "on_each_pair's_order": {"agree": 1, "disagree": 0}}, "HSE06 against r²SCAN": {"on_each_member's_sign": {"agree": 2, "disagree": 0}, "on_each_pair's_order": {"agree": 1, "disagree": 0}, "mean_difference": 0.01, "mean_absolute_difference_as_percent_of_the_mean_size": 4.2, "mean_absolute_difference_in_changes_between_members_as_percent_of_their_mean_size": 4.2}, "PBEsol against r²SCAN": {"on_each_member's_sign": {"agree": 2, "disagree": 0}, "on_each_pair's_order": {"agree": 1, "disagree": 0}, "mean_difference": -0.025, "mean_absolute_difference_as_percent_of_the_mean_size": 3.5, "mean_absolute_difference_in_changes_between_members_as_percent_of_their_mean_size": 2.1}}}, {"quantity": "C 1s binding energy from the clean face's vacuum level, in eV", "methods_and_checks": ["Plane-wave PAW DFT in VASP 6.6.1, as the difference of total energies with and without a core hole, corrected on a surface for the hole's periodic images. Each functional takes the same structure, which r²SCAN+rVV10 in our DFT code relaxed, mostly from a learned potential's proposal. Each element's binding energies are tied to one measured line, so the functionals' agreement on their size shows little, and it's their changes between members that test them. The runs have a frozen core, and on our test molecules r²SCAN's 2p shifts of Al, Si, P and S were on average 6 to 7% larger than all-electron PySCF's, by up to 0.6 eV, and some metals' were off by as large a share or more. A small shift whose initial- and final-state parts nearly cancel can be off by a larger one. A member with unlike atoms of an element gives the sort that its note names. Unless the quantity names an element, that atom can be of another element from one member to the next, as the one that binds comes first. Outside metals each face has its own zero, its vacuum level, so a change of binding energy between faces includes that of their potentials, and spectra wouldn't show it as it stands. Members can differ in their site and coverage, and their own records have the known errors."], "members": [{"member": "bare α-Al₂O₃(0001)", "note": "1s of C in W(NtBu)2(NMe2)2, bonded to 3 H and N; its sort is unchecked against measurements", "r²SCAN": 290.84, "HSE06": 290.88, "PBEsol": 290.78}, {"member": "hydroxylated α-Al₂O₃(0001), with 15.3 bridging OH per nm²", "note": "1s of C in W(NtBu)2(NMe2)2 (which has no bond to the surface), bonded to 3 H and N; its sort is unchecked against measurements", "r²SCAN": 289.98, "HSE06": 290.0, "PBEsol": 289.9}], "agreement": {"margin": 0.1, "all methods": {"on_each_member's_sign": {"agree": 2, "disagree": 0}, "on_each_pair's_order": {"agree": 1, "disagree": 0}}, "HSE06 against r²SCAN": {"on_each_member's_sign": {"agree": 2, "disagree": 0}, "on_each_pair's_order": {"agree": 1, "disagree": 0}, "mean_difference": 0.03, "mean_absolute_difference_as_percent_of_the_mean_size": 0.0, "mean_absolute_difference_in_changes_between_members_as_percent_of_their_mean_size": 2.3}, "PBEsol against r²SCAN": {"on_each_member's_sign": {"agree": 2, "disagree": 0}, "on_each_pair's_order": {"agree": 1, "disagree": 0}, "mean_difference": -0.07, "mean_absolute_difference_as_percent_of_the_mean_size": 0.0, "mean_absolute_difference_in_changes_between_members_as_percent_of_their_mean_size": 2.3}}}, {"quantity": "shift from free W(NtBu)2(NMe2)2's C bonded to 3 H and N, in eV", "methods_and_checks": ["Plane-wave PAW DFT in VASP 6.6.1, as the difference of total energies with and without a core hole, corrected on a surface for the hole's periodic images. Each functional takes the same structure, which r²SCAN+rVV10 in our DFT code relaxed, mostly from a learned potential's proposal. Each element's binding energies are tied to one measured line, so the functionals' agreement on their size shows little, and it's their changes between members that test them. The runs have a frozen core, and on our test molecules r²SCAN's 2p shifts of Al, Si, P and S were on average 6 to 7% larger than all-electron PySCF's, by up to 0.6 eV, and some metals' were off by as large a share or more. A small shift whose initial- and final-state parts nearly cancel can be off by a larger one. A member with unlike atoms of an element gives the sort that its note names. Unless the quantity names an element, that atom can be of another element from one member to the next, as the one that binds comes first. Outside metals each face has its own zero, its vacuum level, so a change of binding energy between faces includes that of their potentials, and spectra wouldn't show it as it stands. Members can differ in their site and coverage, and their own records have the known errors."], "members": [{"member": "bare α-Al₂O₃(0001)", "note": "1s of C in W(NtBu)2(NMe2)2, bonded to 3 H and N; counted from free W(NtBu)2(NMe2)2's C bonded to 3 H and N; its sort is unchecked against measurements", "r²SCAN": -0.03, "HSE06": -0.01, "PBEsol": -0.05}, {"member": "hydroxylated α-Al₂O₃(0001), with 15.3 bridging OH per nm²", "note": "1s of C in W(NtBu)2(NMe2)2 (which has no bond to the surface), bonded to 3 H and N; counted from free W(NtBu)2(NMe2)2's C bonded to 3 H and N; its sort is unchecked against measurements", "r²SCAN": -0.89, "HSE06": -0.89, "PBEsol": -0.94}], "agreement": {"margin": 0.1, "all methods": {"on_each_member's_sign": {"agree": 1, "disagree": 0, "too_close_to_tell": 1}, "on_each_pair's_order": {"agree": 1, "disagree": 0}}, "HSE06 against r²SCAN": {"on_each_member's_sign": {"agree": 1, "disagree": 0, "too_close_to_tell": 1}, "on_each_pair's_order": {"agree": 1, "disagree": 0}, "mean_difference": 0.01, "mean_absolute_difference_as_percent_of_the_mean_size": 2.2, "mean_absolute_difference_in_changes_between_members_as_percent_of_their_mean_size": 2.3}, "PBEsol against r²SCAN": {"on_each_member's_sign": {"agree": 1, "disagree": 0, "too_close_to_tell": 1}, "on_each_pair's_order": {"agree": 1, "disagree": 0}, "mean_difference": -0.035, "mean_absolute_difference_as_percent_of_the_mean_size": 7.6, "mean_absolute_difference_in_changes_between_members_as_percent_of_their_mean_size": 3.5}}}, {"quantity": "shift from free W(NtBu)2(NMe2)2's N bonded to C and W, in eV", "methods_and_checks": ["Plane-wave PAW DFT in VASP 6.6.1, as the difference of total energies with and without a core hole, corrected on a surface for the hole's periodic images. Each functional takes the same structure, which r²SCAN+rVV10 in our DFT code relaxed, mostly from a learned potential's proposal. Each element's binding energies are tied to one measured line, so the functionals' agreement on their size shows little, and it's their changes between members that test them. The runs have a frozen core, and on our test molecules r²SCAN's 2p shifts of Al, Si, P and S were on average 6 to 7% larger than all-electron PySCF's, by up to 0.6 eV, and some metals' were off by as large a share or more. A small shift whose initial- and final-state parts nearly cancel can be off by a larger one. A member with unlike atoms of an element gives the sort that its note names. Unless the quantity names an element, that atom can be of another element from one member to the next, as the one that binds comes first. Outside metals each face has its own zero, its vacuum level, so a change of binding energy between faces includes that of their potentials, and spectra wouldn't show it as it stands. Members can differ in their site and coverage, and their own records have the known errors."], "members": [{"member": "bare α-Al₂O₃(0001)", "note": "1s of N in W(NtBu)2(NMe2)2, bonded to C and W, and to Al of the surface; counted from free W(NtBu)2(NMe2)2's N bonded to C and W; its sort is unchecked against measurements", "r²SCAN": 0.77, "HSE06": 0.83, "PBEsol": 0.74}, {"member": "hydroxylated α-Al₂O₃(0001), with 15.3 bridging OH per nm²", "note": "1s of N in W(NtBu)2(NMe2)2 (which has no bond to the surface), bonded to C and W; counted from free W(NtBu)2(NMe2)2's N bonded to C and W; its sort is unchecked against measurements", "r²SCAN": -0.62, "HSE06": -0.61, "PBEsol": -0.66}], "agreement": {"margin": 0.1, "all methods": {"on_each_member's_sign": {"agree": 2, "disagree": 0}, "on_each_pair's_order": {"agree": 1, "disagree": 0}}, "HSE06 against r²SCAN": {"on_each_member's_sign": {"agree": 2, "disagree": 0}, "on_each_pair's_order": {"agree": 1, "disagree": 0}, "mean_difference": 0.035, "mean_absolute_difference_as_percent_of_the_mean_size": 5.0, "mean_absolute_difference_in_changes_between_members_as_percent_of_their_mean_size": 3.6}, "PBEsol against r²SCAN": {"on_each_member's_sign": {"agree": 2, "disagree": 0}, "on_each_pair's_order": {"agree": 1, "disagree": 0}, "mean_difference": -0.035, "mean_absolute_difference_as_percent_of_the_mean_size": 5.0, "mean_absolute_difference_in_changes_between_members_as_percent_of_their_mean_size": 0.7}}}, {"quantity": "shift from free W(NtBu)2(NMe2)2's C bonded to N and 3 C, in eV", "methods_and_checks": ["Plane-wave PAW DFT in VASP 6.6.1, as the difference of total energies with and without a core hole, corrected on a surface for the hole's periodic images. Each functional takes the same structure, which r²SCAN+rVV10 in our DFT code relaxed, mostly from a learned potential's proposal. Each element's binding energies are tied to one measured line, so the functionals' agreement on their size shows little, and it's their changes between members that test them. The runs have a frozen core, and on our test molecules r²SCAN's 2p shifts of Al, Si, P and S were on average 6 to 7% larger than all-electron PySCF's, by up to 0.6 eV, and some metals' were off by as large a share or more. A small shift whose initial- and final-state parts nearly cancel can be off by a larger one. A member with unlike atoms of an element gives the sort that its note names. Unless the quantity names an element, that atom can be of another element from one member to the next, as the one that binds comes first. Outside metals each face has its own zero, its vacuum level, so a change of binding energy between faces includes that of their potentials, and spectra wouldn't show it as it stands. Members can differ in their site and coverage, and their own records have the known errors."], "members": [{"member": "bare α-Al₂O₃(0001)", "note": "1s of C in W(NtBu)2(NMe2)2, bonded to N and 3 C; the mean of 1 at 0.29 and 1 at 1.28 in r²SCAN; counted from free W(NtBu)2(NMe2)2's C bonded to N and 3 C; its sort is unchecked against measurements", "r²SCAN": 0.79, "HSE06": 0.82, "PBEsol": 0.74}, {"member": "hydroxylated α-Al₂O₃(0001), with 15.3 bridging OH per nm²", "note": "1s of C in W(NtBu)2(NMe2)2 (which has no bond to the surface), bonded to N and 3 C; counted from free W(NtBu)2(NMe2)2's C bonded to N and 3 C; its sort is unchecked against measurements", "r²SCAN": -0.64, "HSE06": -0.65, "PBEsol": -0.68}], "agreement": {"margin": 0.1, "all methods": {"on_each_member's_sign": {"agree": 2, "disagree": 0}, "on_each_pair's_order": {"agree": 1, "disagree": 0}}, "HSE06 against r²SCAN": {"on_each_member's_sign": {"agree": 2, "disagree": 0}, "on_each_pair's_order": {"agree": 1, "disagree": 0}, "mean_difference": 0.01, "mean_absolute_difference_as_percent_of_the_mean_size": 2.8, "mean_absolute_difference_in_changes_between_members_as_percent_of_their_mean_size": 2.8}, "PBEsol against r²SCAN": {"on_each_member's_sign": {"agree": 2, "disagree": 0}, "on_each_pair's_order": {"agree": 1, "disagree": 0}, "mean_difference": -0.045, "mean_absolute_difference_as_percent_of_the_mean_size": 6.3, "mean_absolute_difference_in_changes_between_members_as_percent_of_their_mean_size": 0.7}}}, {"quantity": "shift from free W(NtBu)2(NMe2)2's C bonded to 3 H and C, in eV", "methods_and_checks": ["Plane-wave PAW DFT in VASP 6.6.1, as the difference of total energies with and without a core hole, corrected on a surface for the hole's periodic images. Each functional takes the same structure, which r²SCAN+rVV10 in our DFT code relaxed, mostly from a learned potential's proposal. Each element's binding energies are tied to one measured line, so the functionals' agreement on their size shows little, and it's their changes between members that test them. The runs have a frozen core, and on our test molecules r²SCAN's 2p shifts of Al, Si, P and S were on average 6 to 7% larger than all-electron PySCF's, by up to 0.6 eV, and some metals' were off by as large a share or more. A small shift whose initial- and final-state parts nearly cancel can be off by a larger one. A member with unlike atoms of an element gives the sort that its note names. Unless the quantity names an element, that atom can be of another element from one member to the next, as the one that binds comes first. Outside metals each face has its own zero, its vacuum level, so a change of binding energy between faces includes that of their potentials, and spectra wouldn't show it as it stands. Members can differ in their site and coverage, and their own records have the known errors."], "members": [{"member": "bare α-Al₂O₃(0001)", "note": "1s of C in W(NtBu)2(NMe2)2, bonded to 3 H and C; the mean of 3 at 0.29 and 3 at 0.88 in r²SCAN; counted from free W(NtBu)2(NMe2)2's C bonded to 3 H and C; its sort is unchecked against measurements", "r²SCAN": 0.59, "HSE06": 0.62, "PBEsol": 0.55}, {"member": "hydroxylated α-Al₂O₃(0001), with 15.3 bridging OH per nm²", "note": "1s of C in W(NtBu)2(NMe2)2 (which has no bond to the surface), bonded to 3 H and C; counted from free W(NtBu)2(NMe2)2's C bonded to 3 H and C; its sort is unchecked against measurements", "r²SCAN": -0.76, "HSE06": -0.76, "PBEsol": -0.8}], "agreement": {"margin": 0.1, "all methods": {"on_each_member's_sign": {"agree": 2, "disagree": 0}, "on_each_pair's_order": {"agree": 1, "disagree": 0}}, "HSE06 against r²SCAN": {"on_each_member's_sign": {"agree": 2, "disagree": 0}, "on_each_pair's_order": {"agree": 1, "disagree": 0}, "mean_difference": 0.015, "mean_absolute_difference_as_percent_of_the_mean_size": 2.2, "mean_absolute_difference_in_changes_between_members_as_percent_of_their_mean_size": 2.2}, "PBEsol against r²SCAN": {"on_each_member's_sign": {"agree": 2, "disagree": 0}, "on_each_pair's_order": {"agree": 1, "disagree": 0}, "mean_difference": -0.04, "mean_absolute_difference_as_percent_of_the_mean_size": 5.9, "mean_absolute_difference_in_changes_between_members_as_percent_of_their_mean_size": 0.0}}}]}